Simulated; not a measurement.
{"formula": "Pd9ZnAl2", "space_group": "P4/mmm", "property": "optical response and colour of a metal", "method": {"name": "r²SCAN", "program": "dft", "known_error": "In our tests on 21 metals, its reflectance near 633 nm missed the measured one by 4 percentage points in the median, but by 19 to 28 in copper, TiN and AuAl₂, and in an earlier test by 38 in VN."}, "notes": ["The spectrum is that of independent particles, without local fields or spin–orbit coupling. The free electrons' damping isn't calculated, but taken as 0.1 eV. The transitions between bands are smeared by 0.1 eV, and their lifetimes, which would smooth peaks and dips, are left out.", "A reflectance is a flat surface's at normal incidence, and the colour is that of its mirror reflection in daylight. They and ε are means over polarisations. The film is free-standing and has that mean ε, and the sunlight is AM1.5G. The sphere is far smaller than the wavelength, and a value for a range is a mean over photon energy.", "The lowest plasmon is taken as the first energy at which ε₁ rises through zero with an ε₂ under 2, or under 5 if that zero is sharp."], "values": {"unscreened_plasma_energy_of_free_electrons_eV": 5.31, "least_unscreened_plasma_energy_over_polarisations_eV": 5.06, "polarisation_of_plasmon_and_onset": "none, as they are those of the mean ε", "lowest_plasmon_eV": null, "interband_onset_eV": null, "reflectance_percent": {"450 nm": 61, "550 nm": 66, "633 nm": 61, "650 nm": 60}, "permittivity_at_633_nm": {"ε1": -2.3, "ε2": 30}, "interband_ε2": {"0.5 eV": 53, "0.75 eV": 37, "1 eV": 29, "1.25 eV": 21, "1.5 eV": 21, "2 eV": 30, "3 eV": 11, "5 eV": 5.8}, "plasmonic_quality_−ε1/ε2_at_633_nm": 0.08, "colour_CIELAB": {"L*": 85, "a*": -3, "b*": 3, "C*": 5}, "sunlight_absorbed_by_an_opaque_piece_percent": 35, "daylight_through_a_10_nm_film_percent": 17, "width_of_hyperbolic_range_eV": 0.0, "absorption_of_a_small_sphere_in_water_um2_per_um3": {"400 to 700 nm": 15, "700 to 1350 nm": 5.4}, "mean_interband_ε2_from_800_to_2500_nm": 30}, "structure": {"cell": {"a": 3.873, "c": 11.616}, "sites": [["Pd", "1a", 0, 0, 0], ["Pd", "2e", 0, 0.5, 0.5], ["Pd", "2g", 0, 0, 0.3347], ["Pd", "4i", 0, 0.5, 0.1687], ["Zn", "1c", 0.5, 0.5, 0], ["Al", "2h", 0.5, 0.5, 0.3315]], "relaxed_in": "r²SCAN", "starting_structure": "a calculated one from the Alexandria database"}, "ground_state": {"method": "r²SCAN", "program": "dft", "energy_above_hull_meV_per_atom": 55, "magnetic_order": "none"}, "notes_on_the_results": {"notes": ["The free electrons' plasma energy is 5.31 eV (5.4 across c and 5.1 along c). The mean ε₁ first rises through zero at 1.53 eV, but with an ε₂ of 23 that is too damped to count as a plasmon. The mean ε has no plasmon up to 24 eV.", "Up to 8 eV, the mean ε₂ of the transitions between bands has a local peak of 30 at 2.0 eV. It is already over 1 at 0.3 eV, the lowest energy that is looked at, so no onset is given.", "The absorption of a small sphere of it in water has no strong, clear peak between 0.5 and 5 eV, but rises to 83 μm² per μm³ by 5 eV. The sphere's plasmon needs ε₁ near −3.5 and a small ε₂.", "From 1.84 eV to 1.89 eV, ε₁ is negative for one polarisation and positive for another. But to count as hyperbolic it has to be larger in size than ε₂ in both, and no such range is 0.05 eV wide. Within that stretch it comes nearest at 1.87 eV, where ε is −0.50 + 28i across c and 0.47 + 29i along c."]}, "run_times": {"this_property": ["r²SCAN single point with independent-particle optics (12 atoms, 384 k-points, 192-point k-mesh for the optics, 191 bands, k·p interpolation between the k-points): 2.5 min on 4 vCPUs (Intel Xeon)."]}}